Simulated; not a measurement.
{"formula": "ZrNi4Zn", "space_group": "F-43m", "property": "orbital make-up of the electronic states", "method": {"name": "r²SCAN, with Löwdin's projections of the states", "program": "our DFT code", "known_error": "In our tests on 61 crystals, our DFT code and VASP agreed within 0.05 eV on a centre and 1 point on a share nine times in ten, but another choice of orbitals often changes a share by 10 to 60% of itself, and typically moves a centre by 0.1 eV, or by 0.3 for an early metal's d and 0.7 for a metal's p."}, "notes": ["Our DFT code projects the states on free atoms' orbitals, made orthogonal by Löwdin's method, and our own script averages over energy, so counts and shares are approximate.", "A shell's centre is the mean energy of the middle 80% of its filled states, over all its element's atoms, and its marks are the means around their 10% and 90% points. Its count includes its share of the bonds, so a formally empty shell has one too.", "In our tests against measurement (in arXiv:1505.05245 and arXiv:2007.11150), r²SCAN put the d states of Zn and Cd 1.6 to 3.2 eV too high.", "Energies are from the Fermi level, and states are counted down to −12 eV, or −17 for Zr 4d and Zn 3d. A shell may have gaps between its marks, so its centre is a mean and needn't be a level. Weight in a distant band can pull a mark far out, and the centre too.", "Densities of states are of both spins, and are converged to about 5%, except beside narrow peaks and in dips. Those at the Fermi level are averaged over about 0.1 eV, so beside a steep edge they take in its tail.", "The rest of the states lies in shells that aren't named, such as most elements' outer s, or in no orbital, as between the atoms. Most metals' empty p shells aren't projected on, so their neighbours' counts and shares take in part of that weight."], "values": {"filled_shells": {"Zr 4d": {"electrons_per_atom": 3.4, "centre_eV": -2.99, "lower_mark_eV": -5.7, "upper_mark_eV": -1.0}, "Ni 3d": {"electrons_per_atom": 8.9, "centre_eV": -2.18, "lower_mark_eV": -3.8, "upper_mark_eV": -0.8}, "Zn 3d": {"electrons_per_atom": 9.9, "centre_eV": -7.57, "lower_mark_eV": -7.7, "upper_mark_eV": -7.4}}, "states_at_the_fermi_level_per_eV_per_atom": 0.57, "mean_states_per_eV_per_atom_in_ranges_from_the_fermi_level": {"−1.5 to 0 eV": 1.47, "−0.3 to 0 eV": 0.62, "0 to 0.3 eV": 0.62, "0 to 1.5 eV": 0.49}, "shares_at_the_fermi_level_percent": {"Ni 3d": 69, "Zr 4d": 11, "the rest": 20}, "states_at_the_fermi_level_per_eV_per_atom_of_its_element": {"Zr 4d": 0.37, "Ni 3d": 0.59, "Zn 3d": 0.007}}, "structure": {"cell": {"a": 6.711}, "sites": [["Zr", "4a", 0, 0, 0], ["Ni", "16e", 0.6241, 0.6241, 0.6241], ["Zn", "4c", 0.25, 0.25, 0.25]], "relaxed_in": "r²SCAN", "starting_structure": "a calculated one from the Materials Project"}, "ground_state": {"method": "r²SCAN", "program": "our DFT code", "energy_above_hull_meV_per_atom": 0, "magnetic_order": "none"}, "notes_on_the_results": {"notes": ["Within 1.5 eV of the Fermi level the density of states, per eV and atom and averaged over about 0.1 eV, is highest (3.05) at −1.20 eV. It stays above half of that from −1.43 to −0.83 eV. Within 1.5 eV of the Fermi level it is lowest (0.13) at +1.25 eV."]}, "run_times": {"this_property": ["Our DFT code, r²SCAN single point with density of states (6 atoms, 9×9×9 k-mesh, 17×17×17 k-mesh for the density of states): 13 s on 4 vCPUs (AMD EPYC)."]}}